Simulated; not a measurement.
{"formula": "CsHg2Br", "space_group": "P2_1/m", "property": "relaxed structure and formation energy", "method": {"name": "r²SCAN+rVV10", "program": "our DFT code"}, "notes": ["The values with spin–orbit coupling rest on a further run, with no atom moved. All the others leave it out. In our tests on six compounds, our DFT code and VASP differed by 0.01 eV per atom on average in the coupling's effect on the formation energy.", "The hull is built from a list of measured and predicted phases of these elements, in the same method. Most of those were relaxed by a learned potential and then loosely by DFT, which in a few left the potential's cell as it was.", "A label such as Hg1 counts that element's sites, in the structure's order.", "The formation energy is relative to bcc Cs, solid Hg and solid Br₂.", "Our list of phases has no other structure of this formula, so none was compared.", "The gap in r²SCAN+rVV10 is typically 20 to 30% too narrow, by our tests.", "With spin–orbit coupling a gap in r²SCAN+rVV10 is usually too narrow, so it needn't be nearer the real one than the gap without."], "values": {"formation_energy_eV_per_atom": -0.877, "energy_above_hull_meV_per_atom": 153, "cohesive_energy_eV_per_atom": 1.81, "band_gap_eV": 1.42, "gap_is_direct": false, "least_direct_gap_eV": 2.04, "density_g_per_cm3": 6.85, "volume_Å3_per_atom": 37.22, "magnetic_order": "none", "formation_energy_with_spin_orbit_eV_per_atom": -0.845, "band_gap_with_spin_orbit_eV": 1.28, "least_direct_gap_with_spin_orbit_eV": 1.9, "dimensions_of_bonding": 3, "is_polar": false, "nearest_neighbours_Å": {"Hg–Hg": 3.18, "Hg–Br": 3.41, "Cs–Br": 3.49}, "neighbours": {"Cs": "4 Br (2 at 3.49 and 2 at 3.50 Å) and 5 Hg (1 at 3.81, 2 at 3.89 and 2 at 3.97 Å)", "Hg1": "6 Hg at 3.29 to 3.59 Å, 2 Br at 3.61 Å and 3 Cs (1 at 3.81 and 2 at 3.97 Å)", "Hg2": "6 Hg at 3.18 to 3.59 Å, 1 Br at 3.41 Å and 2 Cs at 3.89 Å", "Br": "3 Hg (1 at 3.41 and 2 at 3.61 Å) and 4 Cs (2 at 3.49 and 2 at 3.50 Å)"}, "lowest_mixture_of_other_formulas": [{"formula": "CsBr", "space_group": "Pm-3m", "share_of_atoms": 0.5, "formation_energy_eV_per_atom": -2.06, "structure_is_from": "the Materials Project"}, {"formula": "Hg", "share_of_atoms": 0.5}], "energy_above_that_mixture_meV_per_atom": 153}, "structure": {"cell": {"a": 6.976, "b": 5.111, "c": 8.428, "beta": 97.67}, "sites": [["Cs", "2e", 0.2308, 0.25, 0.3558], ["Hg", "2e", 0.1195, 0.25, 0.9013], ["Hg", "2e", 0.6161, 0.25, 0.9526], ["Br", "2e", 0.731, 0.25, 0.3581]], "relaxed_in": "r²SCAN+rVV10", "before_relaxation": {"source": "a calculated one from the Alexandria database", "space_group": "P2_1/m", "cell": {"a": 7.161, "b": 5.597, "c": 8.637, "beta": 94.79}, "sites": [["Cs", "2e", 0.2401, 0.25, 0.3675], ["Hg", "2e", 0.1228, 0.25, 0.8973], ["Hg", "2e", 0.6284, 0.25, 0.971], ["Br", "2e", 0.7413, 0.25, 0.3777]]}}, "notes_on_the_results": {"notes": ["DFT reaches this structure both by itself and after a learned potential has taken the relaxation's first steps. No distortion of lower symmetry was looked for, except any that an order of spins or orbitals brings, so the crystal may be unstable against one.", "No moments survive from a start with parallel spins.", "The band gap is indirect, from a point near k = (0.4, 0, −0.15) to a point near k = (0, 0.44, 0.5). The least direct gap lies at a point near k = (0, 0.44, 0.5). Here k is in the reciprocal axes of the conventional cell."], "on_the_method": {"known_error": "On compounds with a large volume per atom in our tests, it missed measured formation enthalpies by 0.06 eV per atom and volumes by 1.7% on average. Its competing phases and elements may have used any of our builds. Put on one zero, their energies agreed within 0.13 meV per atom in nine of ten, but about one magnetic run in fifty ended in another state."}}, "run_times": {"relaxation_and_ground_state": ["The learned potential PET-MAD, first guess at the structure, which DFT may not use (8 atoms): 11 s on 4 vCPUs (AMD EPYC).", "Our DFT code, r²SCAN+rVV10 single point, 3 runs (8 atoms): from 7 s (24 k-points) to 10 s (32 k-points, spin-polarised) on 4 vCPUs (Intel Xeon), summing to 27 s.", "Our DFT code, r²SCAN+rVV10 relaxation, 2 runs (8 atoms): 21 s (144 k-points, 6 steps) and 22 s (36 k-points, 8 steps) on 16 vCPUs (Intel Xeon).", "Our DFT code, r²SCAN+rVV10 relaxation, 2 runs (8 atoms): 14 s (24 k-points, 2 steps) and 17 s (18 k-points, 5 steps) on 4 vCPUs (Intel Xeon).", "Our DFT code, r²SCAN+rVV10 single point with band energies (8 atoms, 36 k-points, bands at 78 k-points): 7 s on 16 vCPUs (Intel Xeon).", "Our DFT code, r²SCAN+rVV10 single point with band energies, 2 runs (8 atoms, 36 k-points): 10 s (bands at 8 k-points) and 13 s (bands at 22 k-points) on 4 vCPUs (Intel Xeon).", "Our DFT code, r²SCAN+rVV10+SOC single point with band energies, 2 runs (8 atoms, 24 k-points): 10 s (bands at 16 k-points) and 10 s (with a search for the band edges over many further k-points) on 16 vCPUs (Intel Xeon).", "Together these used 25 vCPU-minutes."]}}